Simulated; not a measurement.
{"material": "amorphous Ta₆₃La₃₇ oxide", "family": "amorphous high-κ oxides", "design": {"base": "Ta", "second": "La", "second_percent": 37, "third": null, "third_percent": 0, "fourth": null, "fourth_percent": 0, "nitrogen": 0}, "nominal_atomic_percent": {"La": 11.82, "O": 68.05, "Ta": 20.13}, "method": "The learned potential PET-MAD-S 1.6 cooled 6 melts of about 100 atoms (starting temperature 4200 to 4500 K) at 93 to 98 K/ps, with its pressure corrected to DFT's, to 45% of their starting temperature, and then to 300 K in a few ps. r²SCAN+rVV10 then relaxed each glass's atoms and volume at 0 K. Springs kept the hot anions from pairing. So fast a quench leaves more disorder than a real glass has, and the composition may really crystallise or unmix. VASP then calculated the cells in r²SCAN+rVV10 at one k-point, without spin. A cell counts as relaxed if no force is over 0.15 eV/Å. A learned potential proposes how the ions follow a strain or a field, and directions in which it slides are pinned. That can leave one cell's modulus a fifth too high. The moduli are Voigt's averages, an upper bound. Neighbours are counted within 1.32 times the cation's usual distance to its three nearest anions, and their means are over the cations. The mean bond length averages each kind of bond's median. The formation energy is from the elements' crystals and molecules, whose runs had their own cutoff and k-meshes, with no correction. The electrons' responses are plain r²SCAN's. The spectrum is of independent electrons on a finer mesh, with the empty bands raised by HSE06's shift. Tauc's line is fitted where α is 30,000 to 200,000 per cm, and no gap is given where it ends well below the cells' lowest transitions. The index is at 633 nm, from ε∞ in a finite field, with that spectrum's dispersion.", "check_against_measurements": {"summary": "Against measurements on dense films and bulk glasses of oxides and oxynitrides, this method's mean error, and its root-mean-square error in a change, were: density 1% low and 5% (45 cases); Young's modulus 18% low and 21% (29 cases); index 1% high and 3% (34 cases); dielectric constant κ 3% low and 37% (76 cases); Tauc gap 13% low and 23% (31 cases, and 1 with no value). Over amorphous materials of all sorts, they were 1% high and 2% for 50 bond lengths, and 1% high and 13% for 53 coordination numbers. No formation energy or thermal conductivity was compared.", "properties": {"density": {"bar": "met", "least_change_taken_as_resolved": "12%"}, "Young's modulus": {"bar": "missed, with an error in a change of 21% (23% among films), against a bar of 11% and 64% for predicting no change", "least_change_taken_as_resolved": "26%"}, "refractive index": {"bar": "missed, with an error in a change of 4.1% among films, against a bar of 3.5% and 19% for predicting no change", "least_change_taken_as_resolved": "7%"}, "dielectric constant κ": {"bar": "missed, with an error in a change of 37% (45% among films), against a bar of 15% and 90% for predicting no change", "least_change_taken_as_resolved": "57%"}, "Tauc gap": {"bar": "missed, with an error in a change of 23%, against a bar of 9% and 39% for predicting no change", "least_change_taken_as_resolved": "26%"}, "mean bond length": {"bar": "missed, with an error in a change of 2.7% among films, against a bar of 2% and 22% for predicting no change", "least_change_taken_as_resolved": "4%"}, "mean coordination number": {"bar": "missed, with an error in a change of 13% (15% among films), against a bar of 10% and 69% for predicting no change", "least_change_taken_as_resolved": "17%"}}}, "known_limit": "In the comparison with measurements, five of nine films with much La or Zr had a calculated κ of 1.6 to 1.8 times the measured one, though two of LaLuO₃ had a third too little. So a rise in κ that comes from adding either may not be real.", "density_g_per_cm3": {"mean": 7.388, "standard_error": 0.036, "cells": 6}, "youngs_modulus_gpa": {"mean": 86.176, "standard_error": 2.368, "cells": 6}, "refractive_index": {"mean": 2.082, "standard_error": 0.012, "cells": 4}, "static_dielectric_constant": {"mean": 22.34, "standard_error": 2.019, "cells": 4}, "tauc_gap_ev": {"mean": 4.96, "standard_error": 0.028, "cells": 4}, "mean_coordination": {"mean": 6.438, "standard_error": 0.021, "cells": 6}, "mean_bond_length_angstrom": {"mean": 2.199, "standard_error": 0.005, "cells": 6}, "formation_energy_ev_per_atom": {"mean": -3.341, "standard_error": 0.006, "cells": 6}, "reuss_lower_bound_on_youngs_modulus_gpa": 75.845, "neighbours": {"La": {"O": {"number": 7.718, "median_distance_angstrom": 2.5}}, "O": {"La": {"number": 1.34, "median_distance_angstrom": 2.5}, "Ta": {"number": 1.682, "median_distance_angstrom": 1.96}}, "Ta": {"O": {"number": 5.686, "median_distance_angstrom": 1.96}}}, "spectrum": {"note": "Near and below the gap it includes the defect states that so fast a quench leaves.", "photon_energy_ev": [4.0, 4.5, 5.0, 5.5, 6.0, 6.5, 7.0, 7.5, 8.0], "epsilon_2": [0.0, 0.0, 0.053, 0.694, 2.407, 4.133, 5.233, 5.394, 4.881]}, "notes_on_the_results": {"remarks": ["HSE06's highest filled and lowest empty levels at Γ, which may be a defect's, lie 4.74, 4.87, 4.77, 4.99 eV apart in the cells. It puts the six levels on each side of the gap 1.08 eV further apart, on average, than r²SCAN does.", "Tauc's line is fitted to the cells' mean r²SCAN spectrum of independent electrons, raised by that much, where α is 30,000 to 200,000 cm⁻¹. α first reaches 10,000 cm⁻¹ at 5.10 eV and 100,000 cm⁻¹ at 5.60 eV.", "The cells' own indices are 2.077, 2.099, 2.101, 2.048, and those cells' mean density is 7.385 g/cm³."]}, "run_times": ["melt and quench on the learned potential PET-MAD-S 1.6 (with VASP's single points, to correct its pressure), 6 runs (100 to 101 atoms): 6,439 to 9,355 s each on 4 vCPUs (AMD EPYC).", "r²SCAN+rVV10 relaxation in VASP, 6 runs (100 to 101 atoms): 760 to 5,413 s each on 16 vCPUs (AMD EPYC, Intel Xeon).", "r²SCAN response to a field in VASP, 4 runs (100 atoms): 2,301 to 4,001 s each on 16 vCPUs (AMD EPYC).", "r²SCAN+rVV10 force constants in VASP, 4 runs (100 atoms): 1,024 to 2,137 s each on 16 vCPUs (AMD EPYC).", "r²SCAN+rVV10 elastic constants in VASP, 6 runs (100 to 101 atoms): 1,182 to 2,863 s each on 16 vCPUs (AMD EPYC, Intel Xeon).", "HSE06 levels in VASP, 4 runs (100 atoms): 343 to 599 s each on 16 vCPUs (AMD EPYC, Intel Xeon).", "r²SCAN optical spectrum in VASP, 4 runs (100 atoms): 836 to 1,903 s each on 16 vCPUs (AMD EPYC, Intel Xeon)."]}